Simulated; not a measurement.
{"formula": "HgPuRuO6", "space_group": "C2/c", "property": "magnetic ground state among collinear orders", "method": {"name": "r²SCAN+U (U = 1 eV on Pu)", "program": "dft", "known_error": "Our tests don't give its error for the magnetic order of a compound of Np or Pu, and it can choose the wrong order, or give one to a crystal that really has none."}, "notes": ["The moments are spins alone, and a site's is that within a sphere whose radius is about 0.4 of its atom's shortest bond. That holds only a third to three quarters of a 4d or 5d ion's spin.", "A label such as O2 counts that element's sites, in the structure's order.", "The values with spin–orbit coupling rest on a further run, with no atom moved and the spins started along c. All the others leave it out. A small change in an actinide's spin doesn't show that the coupling matters little.", "The moments on plutonium are the spins alone, without the orbital moment, which opposes the spin and is usually as large or larger. The real moments on plutonium, and their order, may be quite different, or they may vanish.", "The magnetic orders were compared without spin–orbit coupling, which is strong on Ru, and can change which is lowest."], "caution": "Some of these results are doubtful; see the notes after them.", "structure": {"cell": {"a": 5.588, "b": 9.274, "c": 9.709, "beta": 92.98}, "sites": [["Hg", "4a", 0, 0, 0], ["Pu", "4e", 0, 0.3606, 0.25], ["Ru", "4e", 0, 0.6961, 0.25], ["O", "8f", 0.1194, 0.4599, 0.6406], ["O", "8f", 0.1515, 0.1571, 0.6347], ["O", "8f", 0.1971, 0.2068, 0.1426]], "relaxed_in": "r²SCAN+U (U = 1 eV on Pu)", "starting_structure": "a calculated one from the Alexandria database"}, "values": {"magnetic_order": "antiferromagnetic", "kind_of_order_is_decided_in_this_method": true, "net_moment_μB_per_formula_unit": 0.0, "site_moments_μB": {"Pu": [2.79, -2.79], "Ru": [1.41, -1.41], "O2": [0.05, -0.05], "O3": [0.08, -0.08], "O1": [0.18, -0.18]}, "with_spin_orbit": {"sizes_of_spin_moments_μB": {"Pu": 2.6, "Ru": 1.4, "O": {"from": 0.05, "to": 0.17}}}, "without_it_on_the_same_k_points": {"sizes_of_spin_moments_μB": {"Pu": 2.79, "Ru": 1.41, "O": {"from": 0.05, "to": 0.18}}}, "list_of_orders": [{"order": "the ground state's order (spins opposed in 1/3 of the Pu–Ru pairs at 3.14 Å and all at 4.78 Å)", "energy_meV_per_magnetic_atom": -31}, {"order": "spins opposed in 1/3 of the Pu–Ru pairs at 3.14 Å and half at 4.78 Å", "energy_meV_per_magnetic_atom": -30}, {"order": "spins opposed in 1/3 of the Pu–Ru pairs at 3.14 Å and none at 4.78 Å", "energy_meV_per_magnetic_atom": -30}, {"order": "spins opposed in 2/3 of the Pu–Ru pairs at 3.14 Å and none at 4.78 Å", "energy_meV_per_magnetic_atom": -27}, {"order": "spins opposed in all of the Pu–Ru pairs at 3.14 Å and none at 4.78 Å", "energy_meV_per_magnetic_atom": -10.3}, {"order": "Pu opposed to Ru (spins opposed in all of the Pu–Ru pairs at 3.14 Å and all at 4.78 Å)", "energy_meV_per_magnetic_atom": 0}]}, "ground_state": {"method": "r²SCAN+U", "program": "dft", "energy_above_hull_meV_per_atom": 132}, "notes_on_the_results": {"notes": ["By their coarse meshes of k-points, the list's energies can be several meV off.", "The crystal's relaxation began in space group P-31c with 18 atoms in the primitive cell, and didn't keep that symmetry.", "Spins are opposed in all of the Pu–Ru pairs at 3.11 Å and in none at 3.18 Å.", "This is the lowest state found from 15 collinear starts. The list's distances and energies, per Pu or Ru atom, are from rougher runs with fewer k-points, on the structure to which parallel spins first relaxed. With the two compared states relaxed and with the full k-points, this state lies 25 meV per Pu or Ru atom below the state that parallel spins led to. Some spins of a parallel start turned over by themselves, so there is no relaxed parallel state to compare with. The list leaves out further states, from −26 up. In the list, the state at 0 is a metal.", "The state that parallel spins led to gains 17.2 meV per Pu or Ru atom by a distortion that changes the crystal's symmetry, to which an opposed order led, and the comparison allows for that. Much of that gain may come from another filling of the f orbitals, and not from the atoms' moves.", "The electrons with a U may settle in several states, and this is the lowest that a search found in this cell.", "The ground state's band edges weren't searched for again with spin–orbit coupling, so its gap with that may be too wide.", "The crystal has moments on Ru, which has no U, and in our tests on such compounds the gap in r²SCAN+U was typically a third of HSE06's."]}}